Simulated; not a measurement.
{"formula": "Ge4Se3S", "space_group": "P-1", "property": "surface energy and band edges", "of": {"face": "(1 -1 2)", "termination": "SeS, with 2 Se at 0.32 Å and 4 Ge at 0.50 Å beneath it as cut"}, "method": {"name": "r²SCAN+rVV10 on a slab, with HSE06 for the band edges that are marked so", "program": "dft", "known_error": "In our tests on ten faces, ionisation energies were on average 0.4 eV off in HSE06 and 0.8 in r²SCAN, and up to 1.1 and 1.7 too low (MgO), and seven faces' affinities 0.3 and 0.4 eV off on average, and up to 0.9 and 1.2; the surface energy is untested."}, "notes": ["The band edges are the crystal's own, and leave out the face's states in the gap.", "Layers, chains or molecules can stay where the learned potential left them, with forces under the limit, so the outer atoms' moves are unsure.", "The cut breaks 1.9 Ge–S (2.43 Å) and 1.9 Ge–Se (2.55 Å) bonds per nm², for the two new faces together.", "The slab is bare and stoichiometric. A learned potential (PET-OMat) chose its cut and starting positions, from which r²SCAN+rVV10 relaxed it, with its middle held. A reconstruction may have been missed.", "The remaining notes are on the crystal's structure and ground state.", "The gap in r²SCAN+rVV10 is typically 20 to 30% too narrow, by our tests."], "caution": "Some of these results are doubtful; see the notes after them.", "values": {"surface_energy_J_per_m2": 0.36, "ionisation_energy_eV": 5.34, "electron_affinity_eV": 4.23, "ionisation_energy_hse06_eV": 5.46, "electron_affinity_hse06_eV": 4.01, "gap_at_face_eV": 0.99, "filled_surface_states_above_valence_top_eV": 0.12, "tensile_surface_stress_averaged_over_directions_N_per_m": 0.2, "outer_atoms_move_out_from_slab_middle_A": {"S": -0.1, "Se": 0.06}}, "structure": {"cell": {"a": 5.877, "b": 5.877, "c": 11.481, "alpha": 101.78, "beta": 102.24, "gamma": 100.62}, "sites": [["Ge", "2i", 0.1279, 0.2457, 0.1247], ["Ge", "2i", 0.2415, 0.6162, 0.6207], ["Ge", "2i", 0.244, 0.8698, 0.3799], ["Ge", "2i", 0.3624, 0.255, 0.8678], ["Se", "2i", 0.2074, 0.6968, 0.1511], ["Se", "2i", 0.2975, 0.8065, 0.8499], ["Se", "2i", 0.3034, 0.2988, 0.3547], ["S", "2i", 0.1889, 0.2113, 0.6501]], "relaxed_in": "r²SCAN+rVV10", "starting_structure": "an ordered model of a disordered alloy, made by putting other elements into a structure from the Materials Project or the Crystallography Open Database and relaxing it with the learned potential PET-OMat", "slab": {"atoms": 80, "thickness_A": 17.3, "surface_cell": {"a": 7.51, "b": 14.65, "gamma": 104.8}}}, "ground_state": {"method": "r²SCAN+rVV10", "program": "dft", "energy_above_hull_meV_per_atom": 31, "magnetic_order": "none"}, "notes_on_the_results": {"notes": ["Relaxing forms new Ge–S bonds of 2.46 Å in place of severed ones.", "The surface stress isn't converged with thickness: a thinner slab gives 0.4 N/m."]}, "run_times": {"this_property": ["The learned potential PET-OMat, first guess at the structure, which DFT may not use (16 atoms): 11 s on 4 vCPUs (AMD EPYC).", "The learned potential PET-OMat, screening and relaxations of candidate slabs, 3 runs (at most 128 atoms): from 83 s (1 face) to 6.5 min (17 faces) on 16 vCPUs (AMD EPYC), summing to 10 min.", "r²SCAN+rVV10 relaxation in a fixed cell (16 atoms, 9 k-points, cell with vacuum, 5 steps): 3 s on one H100 GPU.", "r²SCAN+rVV10 relaxation in a fixed cell, 7 runs (cell with vacuum): from 8 s (16 atoms, 9 k-points, 6 steps) to 1.8 min (80 atoms, 6 k-points, 7 steps) on 16 vCPUs (AMD EPYC), summing to 5.5 min.", "r²SCAN+rVV10 single point, 6 runs (16 atoms): from 11 s (42 k-points) to 29 s (16 k-points, cell with vacuum) on 4 vCPUs, summing to 99 s.", "r²SCAN+rVV10 single point, 8 runs: from 6 s (16 atoms, 42 k-points) to 42 s (80 atoms, 6 k-points, cell with vacuum) on 16 vCPUs (AMD EPYC), summing to 2.6 min.", "r²SCAN+rVV10 single point (48 atoms, 6 k-points, cell with vacuum): 4 s on one H100 GPU.", "r²SCAN+rVV10 single point with band energies, 5 runs: from 11 s (16 atoms, 60 k-points, bands at 1 k-point) to 2.6 min (80 atoms, 6 k-points, bands at 17 k-points, cell with vacuum) on 16 vCPUs (AMD EPYC), summing to 5.9 min.", "r²SCAN+rVV10 single point with band energies (16 atoms, 24 k-points, bands at 1 k-point): 12 s on 4 vCPUs (AMD EPYC).", "HSE06 single point with band energies (16 atoms, 60 k-points, bands at 6 k-points): 49 s on 32 vCPUs (AMD EPYC).", "HSE06 single point, 2 runs (16 atoms, 9 k-points, cell with vacuum): 3.1 to 3.5 min each on 16 vCPUs (AMD EPYC).", "HSE06 single point, 2 runs (48 atoms, 2 k-points, cell with vacuum): 15 to 17 min each on 32 vCPUs (Intel Xeon).", "Together these used 26 vCPU-hours and 7 s of an H100.", "These runs were for 4 cuts of its faces together."]}}